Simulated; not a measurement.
{"series": "Ga in the voids of amorphous equal alloys of Zr", "what_changes": "the other metal", "about": "These values are gathered from the members' own records, and the series may have further members that aren't given here. A pair of members is compared in the methods that have both. The methods disagree on it if two put it in opposite orders, each by more than any stated margin, and it's otherwise too close to tell if one is within that margin. Signs are counted likewise. A percentage is null where the mean size is within the margin. Agreement between methods doesn't show that they're right.", "quantities": [{"quantity": "the mean solution energy of an extra atom that was put into a void, against its element, in eV", "methods_and_checks": ["Plane-wave PAW DFT, on paths that a learned potential proposed, in cells of 100 to 120 atoms that learned potentials quenched. The other methods are single points on them, and PBEsol's and RPBE's are scaled to their own volumes. This missed its check. In 16 scored cases in glasses of metals alone, the main method's mean barrier was on average 48% from the measured activation energy of diffusion (Hahn et al., 1987; Dörner and Mehrer, 1991; Sharma et al., 1994; Faupel et al., 2003; Rigoni et al., 2024), and too low in all, where our mark was 20%. So these single hops' barriers and rates shouldn't be taken for those of long-range diffusion. Changes between guests in one glass were off by a mean of 0.18 eV, or 65% of their measured size, and 8 of the 8 over 0.3 eV had the right sign. Ag's mean barrier in CuZr was 32% over a doubtful measurement that we had set aside beforehand. No solution energy was checked. Sites differ, so in nitrides and carbides a case's mean solution energy has a standard error of about 0.24 eV (34% of its typical size), and its mean barrier one of 0.23 eV (18%). In other hosts those are 0.16 eV (26%) and 0.18 eV (16%)."], "members": [{"member": "amorphous Co₅₀Zr₅₀"}, {"member": "amorphous Ni₅₀Zr₅₀", "note": "In 3 of 6 places it took a host atom's site.", "r²SCAN": -0.74, "PBEsol": -0.7, "RPBE": -0.61}, {"member": "amorphous Cu₅₀Zr₅₀", "note": "In 1 of 6 places it took a host atom's site. Its record has doubts on 1 of 6 places.", "r²SCAN": -0.68, "PBEsol": -0.56, "RPBE": -0.49}, {"member": "amorphous Ru₅₀Zr₅₀", "note": "In 1 of 6 places it took a host atom's site.", "r²SCAN": -0.7, "PBEsol": -0.79, "RPBE": -0.61}]}, {"quantity": "the mean barrier of the lowest single hop that was found from where it came to rest, in eV", "methods_and_checks": ["Plane-wave PAW DFT, on paths that a learned potential proposed, in cells of 100 to 120 atoms that learned potentials quenched. The other methods are single points on them, and PBEsol's and RPBE's are scaled to their own volumes. This missed its check. In 16 scored cases in glasses of metals alone, the main method's mean barrier was on average 48% from the measured activation energy of diffusion (Hahn et al., 1987; Dörner and Mehrer, 1991; Sharma et al., 1994; Faupel et al., 2003; Rigoni et al., 2024), and too low in all, where our mark was 20%. So these single hops' barriers and rates shouldn't be taken for those of long-range diffusion. Changes between guests in one glass were off by a mean of 0.18 eV, or 65% of their measured size, and 8 of the 8 over 0.3 eV had the right sign. Ag's mean barrier in CuZr was 32% over a doubtful measurement that we had set aside beforehand. No solution energy was checked. Sites differ, so in nitrides and carbides a case's mean solution energy has a standard error of about 0.24 eV (34% of its typical size), and its mean barrier one of 0.23 eV (18%). In other hosts those are 0.16 eV (26%) and 0.18 eV (16%)."], "members": [{"member": "amorphous Co₅₀Zr₅₀"}, {"member": "amorphous Ni₅₀Zr₅₀", "note": "In 3 of 6 places it took a host atom's site.", "r²SCAN": 0.74, "PBEsol": 0.77, "RPBE": 0.72}, {"member": "amorphous Cu₅₀Zr₅₀", "note": "In 1 of 6 places it took a host atom's site. Its record has doubts on 1 of 6 places.", "r²SCAN": 0.8, "PBEsol": 0.76, "RPBE": 0.74}, {"member": "amorphous Ru₅₀Zr₅₀", "note": "In 1 of 6 places it took a host atom's site.", "r²SCAN": 0.96, "PBEsol": 0.98, "RPBE": 0.9}]}, {"quantity": "the mean energy at that hop's top, against the guest's element, in eV", "methods_and_checks": ["Plane-wave PAW DFT, on paths that a learned potential proposed, in cells of 100 to 120 atoms that learned potentials quenched. The other methods are single points on them, and PBEsol's and RPBE's are scaled to their own volumes. This missed its check. In 16 scored cases in glasses of metals alone, the main method's mean barrier was on average 48% from the measured activation energy of diffusion (Hahn et al., 1987; Dörner and Mehrer, 1991; Sharma et al., 1994; Faupel et al., 2003; Rigoni et al., 2024), and too low in all, where our mark was 20%. So these single hops' barriers and rates shouldn't be taken for those of long-range diffusion. Changes between guests in one glass were off by a mean of 0.18 eV, or 65% of their measured size, and 8 of the 8 over 0.3 eV had the right sign. Ag's mean barrier in CuZr was 32% over a doubtful measurement that we had set aside beforehand. No solution energy was checked. Sites differ, so in nitrides and carbides a case's mean solution energy has a standard error of about 0.24 eV (34% of its typical size), and its mean barrier one of 0.23 eV (18%). In other hosts those are 0.16 eV (26%) and 0.18 eV (16%)."], "members": [{"member": "amorphous Co₅₀Zr₅₀"}, {"member": "amorphous Ni₅₀Zr₅₀", "note": "In 3 of 6 places it took a host atom's site.", "r²SCAN": 0.0, "PBEsol": 0.08, "RPBE": 0.11}, {"member": "amorphous Cu₅₀Zr₅₀", "note": "In 1 of 6 places it took a host atom's site. Its record has doubts on 1 of 6 places.", "r²SCAN": 0.12, "PBEsol": 0.19, "RPBE": 0.24}, {"member": "amorphous Ru₅₀Zr₅₀", "note": "In 1 of 6 places it took a host atom's site.", "r²SCAN": 0.26, "PBEsol": 0.19, "RPBE": 0.29}]}]}